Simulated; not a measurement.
{"formula": "Ag5SbS6", "space_group": "C2/m", "property": "Bader charges", "method": {"name": "r²SCAN, with Bader's analysis of the density", "program": "our DFT code", "known_error": "In our tests on over 100 crystals, our DFT code's and VASP's mean charges of an element differed by 0.01 e in the median, and by about 0.3 e at most, in perchlorates, where our DFT code's match a calculation with all the electrons."}, "notes": ["A Bader charge is not an oxidation state: in a salt it's usually smaller, and in an alloy it also counts how the atoms share the space.", "Our own script averages the atoms' charges, and gives any maximum of the density on a bond between two like atoms of a non-metal or metalloid to those atoms.", "Electrons between the atoms, as in an electride, count as an atom's unless the density has a maximum there.", "The values leave out spin–orbit coupling."], "values": {"mean_charges_e": {"Ag": 0.54, "Sb": 1.63, "S": -0.72}, "mean_basin_volumes_Å3": {"Ag": 17.8, "Sb": 15.4, "S": 21.4}}, "structure": {"cell": {"a": 6.713, "b": 11.252, "c": 6.615, "beta": 111.4}, "sites": [["Ag", "2a", 0, 0, 0], ["Ag", "4g", 0, 0.3451, 0], ["Ag", "4h", 0, 0.1724, 0.5], ["Sb", "2d", 0, 0.5, 0.5], ["S", "4i", 0.2422, 0, 0.7059], ["S", "8j", 0.2201, 0.3412, 0.7596]], "relaxed_in": "r²SCAN", "starting_structure": "a calculated one from the Alexandria database"}, "ground_state": {"method": "r²SCAN", "program": "our DFT code", "energy_above_hull_meV_per_atom": 38, "magnetic_order": "none"}, "run_times": {"this_property": ["Our DFT code, r²SCAN single point with Bader charges (12 atoms, 448 k-points): 25 s on 16 vCPUs (Intel Xeon)."]}}